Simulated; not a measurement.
{"formula": "Sr2AuSi", "space_group": "P2_1/m", "property": "orbital make-up of the electronic states", "method": {"name": "r²SCAN, with Löwdin's projections of the states", "program": "our DFT code", "known_error": "In our tests on 61 crystals, our DFT code and VASP agreed within 0.05 eV on a centre and 1 point on a share nine times in ten, but another choice of orbitals often changes a share by 10 to 60% of itself, and typically moves a centre by 0.1 eV, or by 0.3 for an early metal's d and 0.7 for a metal's p."}, "notes": ["Our DFT code projects the states on free atoms' orbitals, made orthogonal by Löwdin's method, and our own script averages over energy, so counts and shares are approximate.", "A shell's centre is the mean energy of the middle 80% of its filled states, over all its element's atoms, and its marks are the means around their 10% and 90% points. Its count includes its share of the bonds, so a formally empty shell has one too.", "Energies are from the Fermi level, and states are counted down to −12 eV, or −17 for Si 3p. A shell may have gaps between its marks, so its centre is a mean and needn't be a level. Weight in a distant band can pull a mark far out, and the centre too.", "Densities of states are of both spins, and are converged to about 5%, except beside narrow peaks and in dips. Those at the Fermi level are averaged over about 0.1 eV, so beside a steep edge they take in its tail.", "The rest of the states lies in shells that aren't named, such as most elements' outer s, or in no orbital, as between the atoms. Most metals' empty p shells aren't projected on, so their neighbours' counts and shares take in part of that weight.", "The empty d shell of Sr is projected on for the shares, and not for the counts.", "The d shell of Sr is wide enough to take in part of the neighbours' states, so its weight at the Fermi level can be too high.", "These states are calculated without spin–orbit coupling, which would split Au 5d."], "values": {"filled_shells": {"Au 5d": {"electrons_per_atom": 9.7, "centre_eV": -4.97, "lower_mark_eV": -5.5, "upper_mark_eV": -4.3}, "Si 3p": {"electrons_per_atom": 4.0, "centre_eV": -1.89, "lower_mark_eV": -5.2, "upper_mark_eV": -0.5}}, "states_at_the_fermi_level_per_eV_per_atom": 0.54, "mean_states_per_eV_per_atom_in_ranges_from_the_fermi_level": {"−1.5 to 0 eV": 0.55, "−0.3 to 0 eV": 0.44, "0 to 0.3 eV": 0.53, "0 to 1.5 eV": 0.63}, "shares_at_the_fermi_level_percent": {"Sr 4d": 46, "Si 3p": 26, "Au 5d": 3, "the rest": 25}, "states_at_the_fermi_level_per_eV_per_atom_of_its_element": {"Sr 4d": 0.5, "Au 5d": 0.064, "Si 3p": 0.55}}, "structure": {"cell": {"a": 6.047, "b": 4.542, "c": 8.867, "beta": 106.66}, "sites": [["Sr", "2e", 0.2121, 0.25, 0.4226], ["Sr", "2e", 0.7169, 0.25, 0.9332], ["Au", "2e", 0.1766, 0.25, 0.7753], ["Si", "2e", 0.6617, 0.25, 0.2822]], "relaxed_in": "r²SCAN", "starting_structure": "a calculated one from the Alexandria database"}, "ground_state": {"method": "r²SCAN", "program": "our DFT code", "energy_above_hull_meV_per_atom": 65, "magnetic_order": "none"}, "notes_on_the_results": {"notes": ["Within 1.5 eV of the Fermi level the density of states, per eV and atom and averaged over about 0.1 eV, is highest (1.06) at +0.65 eV. It stays above half of that from +0.48 to +0.88 eV. Within 1.5 eV of the Fermi level it is lowest (0.34) at +0.35 eV."]}, "run_times": {"this_property": ["Our DFT code, r²SCAN single point with density of states, 2 runs (8 atoms, 240 k-points, 1,440-point k-mesh for the density of states): 23 to 34 s each on 16 vCPUs (AMD EPYC).", "Of these, the runs added for the analysis of the shells (methods run: r²SCAN) used 6.1 vCPU-minutes.", "Of these, the runs added for the analysis of the Fermi level (methods run: r²SCAN) used 9.1 vCPU-minutes.", "A calculation may also rest on runs that weren't added for it."]}}